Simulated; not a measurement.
{"series": "Crystals of M(C2H12B2N)3(thf) (C2H12B2N is [BH3-][N+]([BH3-])(C)C; thf is C1CCOC1)", "what_changes": "the metal M, or the crystal's form", "about": "These values are gathered from the members' own records, and the series may have further members that aren't given here. A pair of members is compared in the methods that have both. The methods disagree on it if two put it in opposite orders, each by more than any stated margin, and it's otherwise too close to tell if one is within that margin. Signs are counted likewise. A percentage is null where the mean size is within the margin. Agreement between methods doesn't show that they're right.", "quantities": [{"quantity": "the static energy of sublimation, in kJ/mol", "methods_and_checks": ["Plane-wave PAW DFT in VASP 6.6.1, at 520 eV, without spin–orbit coupling. rev-vdW-DF2 relaxed the crystal, with its cell and in its starting symmetry unless a mode at Γ proved clearly unstable, and the free molecule. r²SCAN-D4, r²SCAN+rVV10 and, in all but the dearest crystals, PBE0-D4 are single points on those structures. The compound is taken to stay this crystal and to evaporate whole: melting, other crystal forms, the loss of a ligand and decomposition weren't calculated, so a value doesn't show that it can be sublimed. In a check against measurements, rev-vdW-DF2 met our marks for enthalpies and temperatures, but missed our mark for changes between like compounds. They're mostly halides, carbonyls, cyclopentadienyls and β-diketonates, with no amide or alkoxide. Some vibrations, single points and gases' shapes were redone after its first scores. On 69 measured crystals the enthalpy's mean error was 13% in rev-vdW-DF2, 13% in r²SCAN-D4, 19% in r²SCAN+rVV10 and 11% in PBE0-D4, with biases of +8%, +3%, +17% and +3%. Part of that is the measurements', as two of one compound differ by 13% on average, in the 39 that have several. In rev-vdW-DF2 the change between 92 like pairs was off by 14 kJ/mol (81% of its mean size), with the right sign in 40 of the 53 changes of 10 kJ/mol or more. On 29, the kelvins at which a measured pressure is reached were off by 8%, 12%, 8% and 12%, in that order of methods, and the pressures by a mean 1.0, 1.6, 1.0 and 1.7 powers of ten. For the 16 metal-organics, hypothetical packings included, log10 of the calculated pressure over the measured one averaged +1.2, +1.9, +0.1 and +2.4, and 9 M(acac)3's entropies of sublimation were 12 to 20% too high, which r²SCAN+rVV10's high enthalpies offset. Hypothetical packings were off by 24% in 25 enthalpies and 15% in 6 temperatures, in rev-vdW-DF2. The worst temperature, ZrBr4's, was off by -44%."], "members": [{"member": "Y(C2H12B2N)3(thf) in Pca2_1, COD 4329589", "rev-vdW-DF2": 141.7, "r²SCAN-D4": 115.6, "r²SCAN+rVV10": 134.2, "PBE0-D4": 114.8}, {"member": "La(C2H12B2N)3(thf) in Pca2_1, hypothetical, packed as its analogue in COD 4329579", "rev-vdW-DF2": 143.5, "r²SCAN-D4": 117.7, "r²SCAN+rVV10": 135.5, "PBE0-D4": 118.7}, {"member": "Nd(C2H12B2N)3(thf) in Pca2_1, COD 4329579", "rev-vdW-DF2": 142.6, "r²SCAN-D4": 115.9, "r²SCAN+rVV10": 134.6, "PBE0-D4": 116.2}, {"member": "Sm(C2H12B2N)3(thf) in Pca2_1, COD 4329582", "rev-vdW-DF2": 142.1, "r²SCAN-D4": 116.0, "r²SCAN+rVV10": 134.4, "PBE0-D4": 116.1}, {"member": "Eu(C2H12B2N)3(thf) in Pca2_1, COD 4329583", "rev-vdW-DF2": 142.3, "r²SCAN-D4": 115.8, "r²SCAN+rVV10": 134.6, "PBE0-D4": 115.7}, {"member": "Gd(C2H12B2N)3(thf) in Pca2_1, COD 4329585", "rev-vdW-DF2": 142.0, "r²SCAN-D4": 116.4, "r²SCAN+rVV10": 134.4, "PBE0-D4": 116.1}, {"member": "Er(C2H12B2N)3(thf) in Pca2_1, COD 4329578", "rev-vdW-DF2": 141.8, "r²SCAN-D4": 115.5, "r²SCAN+rVV10": 134.7, "PBE0-D4": 114.6}, {"member": "Tm(C2H12B2N)3(thf) in P2_1/c, COD 4329587", "rev-vdW-DF2": 159.0, "r²SCAN-D4": 131.7, "r²SCAN+rVV10": 153.5, "PBE0-D4": 127.5}, {"member": "Lu(C2H12B2N)3(thf) in P2_1/c, COD 4329590", "rev-vdW-DF2": 159.4, "r²SCAN-D4": 132.0, "r²SCAN+rVV10": 154.1, "PBE0-D4": 127.5}], "agreement": {"margin": 2.0, "all methods": {"on_each_member's_sign": {"agree": 9, "disagree": 0}, "on_each_pair's_order": {"agree": 14, "disagree": 0, "too_close_to_tell": 22}}, "r²SCAN-D4 against rev-vdW-DF2": {"on_each_member's_sign": {"agree": 9, "disagree": 0}, "on_each_pair's_order": {"agree": 14, "disagree": 0, "too_close_to_tell": 22}, "mean_difference": -26.4, "mean_absolute_difference_as_percent_of_the_mean_size": 18.1, "mean_absolute_difference_in_changes_between_members_as_percent_of_their_mean_size": 10.6}, "r²SCAN+rVV10 against rev-vdW-DF2": {"on_each_member's_sign": {"agree": 9, "disagree": 0}, "on_each_pair's_order": {"agree": 14, "disagree": 0, "too_close_to_tell": 22}, "mean_difference": -7.16, "mean_absolute_difference_as_percent_of_the_mean_size": 4.9, "mean_absolute_difference_in_changes_between_members_as_percent_of_their_mean_size": 15.6}, "PBE0-D4 against rev-vdW-DF2": {"on_each_member's_sign": {"agree": 9, "disagree": 0}, "on_each_pair's_order": {"agree": 14, "disagree": 0, "too_close_to_tell": 22}, "mean_difference": -27.5, "mean_absolute_difference_as_percent_of_the_mean_size": 18.8, "mean_absolute_difference_in_changes_between_members_as_percent_of_their_mean_size": 38.2}}}, {"quantity": "the temperature at which the crystal's vapour pressure is 133 Pa, in K", "methods_and_checks": ["Plane-wave PAW DFT in VASP 6.6.1, at 520 eV, without spin–orbit coupling. rev-vdW-DF2 relaxed the crystal, with its cell and in its starting symmetry unless a mode at Γ proved clearly unstable, and the free molecule. r²SCAN-D4, r²SCAN+rVV10 and, in all but the dearest crystals, PBE0-D4 are single points on those structures. The compound is taken to stay this crystal and to evaporate whole: melting, other crystal forms, the loss of a ligand and decomposition weren't calculated, so a value doesn't show that it can be sublimed. Every method shares rev-vdW-DF2's harmonic vibrations. The crystal has no thermal expansion or disorder, which overstates the entropy of sublimation and the pressure. The gas is ideal, with one conformer and any mirror image. Above its melting point the real pressure is the liquid's, which is lower. In a check against measurements, rev-vdW-DF2 met our marks for enthalpies and temperatures, but missed our mark for changes between like compounds. They're mostly halides, carbonyls, cyclopentadienyls and β-diketonates, with no amide or alkoxide. Some vibrations, single points and gases' shapes were redone after its first scores. On 69 measured crystals the enthalpy's mean error was 13% in rev-vdW-DF2, 13% in r²SCAN-D4, 19% in r²SCAN+rVV10 and 11% in PBE0-D4, with biases of +8%, +3%, +17% and +3%. Part of that is the measurements', as two of one compound differ by 13% on average, in the 39 that have several. In rev-vdW-DF2 the change between 92 like pairs was off by 14 kJ/mol (81% of its mean size), with the right sign in 40 of the 53 changes of 10 kJ/mol or more. On 29, the kelvins at which a measured pressure is reached were off by 8%, 12%, 8% and 12%, in that order of methods, and the pressures by a mean 1.0, 1.6, 1.0 and 1.7 powers of ten. For the 16 metal-organics, hypothetical packings included, log10 of the calculated pressure over the measured one averaged +1.2, +1.9, +0.1 and +2.4, and 9 M(acac)3's entropies of sublimation were 12 to 20% too high, which r²SCAN+rVV10's high enthalpies offset. Hypothetical packings were off by 24% in 25 enthalpies and 15% in 6 temperatures, in rev-vdW-DF2. The worst temperature, ZrBr4's, was off by -44%."], "members": [{"member": "Tm(C2H12B2N)3(thf) in P2_1/c, COD 4329587", "rev-vdW-DF2": 519.0, "r²SCAN-D4": 427.0, "r²SCAN+rVV10": 500.0, "PBE0-D4": 413.0}, {"member": "Lu(C2H12B2N)3(thf) in P2_1/c, COD 4329590", "rev-vdW-DF2": 523.0, "r²SCAN-D4": 429.0, "r²SCAN+rVV10": 504.0, "PBE0-D4": 414.0}], "agreement": {"margin": 5.0, "all methods": {"on_each_member's_sign": {"agree": 2, "disagree": 0}, "on_each_pair's_order": {"agree": 0, "disagree": 0, "too_close_to_tell": 1}}, "r²SCAN-D4 against rev-vdW-DF2": {"on_each_member's_sign": {"agree": 2, "disagree": 0}, "on_each_pair's_order": {"agree": 0, "disagree": 0, "too_close_to_tell": 1}, "mean_difference": -93.0, "mean_absolute_difference_as_percent_of_the_mean_size": 17.9, "mean_absolute_difference_in_changes_between_members_as_percent_of_their_mean_size": null}, "r²SCAN+rVV10 against rev-vdW-DF2": {"on_each_member's_sign": {"agree": 2, "disagree": 0}, "on_each_pair's_order": {"agree": 0, "disagree": 0, "too_close_to_tell": 1}, "mean_difference": -19.0, "mean_absolute_difference_as_percent_of_the_mean_size": 3.6, "mean_absolute_difference_in_changes_between_members_as_percent_of_their_mean_size": null}, "PBE0-D4 against rev-vdW-DF2": {"on_each_member's_sign": {"agree": 2, "disagree": 0}, "on_each_pair's_order": {"agree": 0, "disagree": 0, "too_close_to_tell": 1}, "mean_difference": -108.0, "mean_absolute_difference_as_percent_of_the_mean_size": 20.6, "mean_absolute_difference_in_changes_between_members_as_percent_of_their_mean_size": null}}}]}